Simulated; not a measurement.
{"formula": "C10H14GeN6O4", "space_group": "C2/c", "property": "band gap", "method": {"name": "HSE06, without phonons or spin–orbit coupling, but for the values that name the coupling", "program": "dft", "known_error": ""}, "notes": ["HSE06's band edges were sought on its k-mesh, at points where the ground state's bands lie at or near their edges, and where its own levels pointed to a narrower gap. So a place that symmetry doesn't fix is usually taken from those bands, and is only rough.", "Coordinates of k are in the reciprocal axes of the conventional cell.", "The remaining notes are on the crystal's structure and ground state.", "r²SCAN makes azides too stable beside N₂. So an azide can seem stable though the real one would release energy by giving off N₂."], "values": {"band_gap_eV": 3.96, "gap_type": "indirect", "valence_top_at": "zone-boundary point k = (0, 1, 0)", "conduction_bottom_at": "near k = (0.42, 0, 0.11)", "least_direct_gap_eV": 4.03, "least_direct_gap_at": "near k = (0.35, 0.11, 0.18)", "band_gap_with_spin_orbit_eV": 3.96}, "structure": {"cell": {"a": 9.277, "b": 12.392, "c": 12.044, "beta": 92.37}, "sites": [["Ge", "4e", 0, 0.2248, 0.25], ["C", "8f", 0.0916, 0.3398, 0.6048], ["C", "8f", 0.1599, 0.0485, 0.1631], ["C", "8f", 0.1616, 0.0435, 0.5841], ["C", "8f", 0.2203, 0.3524, 0.6815], ["C", "8f", 0.2297, 0.4382, 0.7559], ["O", "8f", 0.0515, 0.1127, 0.1496], ["O", "8f", 0.1838, 0.2227, 0.3258], ["N", "8f", 0.0592, 0.3344, 0.147], ["N", "8f", 0.1839, 0.3311, 0.1216], ["N", "8f", 0.1991, 0.1668, 0.9043], ["H", "8f", 0.0141, 0.2857, 0.6425], ["H", "8f", 0.0378, 0.4168, 0.5891], ["H", "8f", 0.0616, 0.0896, 0.5898], ["H", "8f", 0.1208, 0.3027, 0.5269], ["H", "8f", 0.1433, 0.4969, 0.7527], ["H", "8f", 0.1614, 0.0122, 0.4992], ["H", "8f", 0.254, 0.0959, 0.6002]], "relaxed_in": "r²SCAN+rVV10", "starting_structure": "a measured one from the Crystallography Open Database"}, "ground_state": {"method": "r²SCAN+rVV10", "program": "dft", "energy_above_hull_meV_per_atom": 299, "band_gap_eV": 3.08, "magnetic_order": "none"}, "notes_on_the_results": {"notes": ["Spin–orbit coupling doesn't change the gap in r²SCAN on this structure, and so is taken not to change HSE06's."]}, "run_times": {"this_property": ["HSE06 single point with band energies (70 atoms, 8 k-points, bands at 5 k-points): 60 s on 16 vCPUs (Intel Xeon).", "r²SCAN single point, 2 runs (70 atoms): 8 s (18 k-points) and 13 s (63 k-points) on 16 vCPUs (AMD EPYC).", "r²SCAN single point with band energies, 3 runs (70 atoms, 18 k-points): from 10 s (bands at 15 k-points) to 51 s (bands at 40 k-points) on 16 vCPUs, summing to 87 s.", "r²SCAN+SOC single point with band energies (70 atoms, 18 k-points, with a search for the band edges over many further k-points): 30 s on 16 vCPUs (AMD EPYC).", "Together these used 53 vCPU-minutes.", "Of these, the runs added for a study of the band edges with spin–orbit coupling (methods run: r²SCAN, r²SCAN+SOC) used 37 vCPU-minutes.", "A calculation may also rest on runs that weren't added for it."]}}